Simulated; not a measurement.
{"formula": "TmNiSb", "space_group": "F-43m", "property": "phonon spectrum", "method": {"name": "harmonic phonons by finite displacements in r²SCAN", "program": "Our DFT code for the forces and phonopy 4.13 for the interpolation, with our own scripts for the force constants and sums", "known_error": "In our tests of r²SCAN on insulators without moments, the highest optical frequency at Γ, without any longitudinal shift, was typically 1.3% from the measured one (91 crystals) and the entropy at 298 K 1.2% (62), with nine in ten within about 6 and 4%, but one soft polar mode was 30% too low."}, "notes": ["The force constants are from frozen waves at 8 distinct wavevectors, on a superlattice that is at least 17 Å across.", "The LO–TO splitting is from Born charges and ε∞ found by perturbation theory in our DFT code with r²SCAN.", "The optical frequencies at Γ are without the shift of the longitudinal modes.", "The sums over the modes are given whether or not the crystal survives to each temperature, and leave out anharmonicity and thermal expansion.", "The sums also lack the part of the 4f electrons that are held in the core.", "An instability between the calculated wavevectors could be missed, as could a weak one to a uniform strain.", "The Debye temperature is that of a Debye spectrum with the same mean frequency, and can lie far from the usual one, which rests on the sound waves.", "The dispersion's lines are in the reciprocal axes of the conventional cell, and run from Γ up to the wave that doubles the primitive cell. A point with * is interpolated, which is least sure for the lowest branches, and can make a real mode imaginary. At ζ = 0 the longitudinal modes have their shift for that direction.", "Our tests of these vibrations against measurement had no crystal with a partly filled 4f shell in the core.", "The values leave out spin–orbit coupling.", "The remaining notes are on the crystal's structure and ground state.", "Tm is calculated as trivalent, with its 4f electrons held in the core, so their moment and levels are left out. Its PAW file is pslibrary's, regenerated with an added f projector that was set by agreement with VASP.", "Tm's empty 4f level may really lie below the conduction band, and narrow the gap.", "The ground state's values with spin–orbit coupling are our DFT code's without it, plus the changes that VASP finds in r²SCAN, since our DFT code can't add it with our PAW files that hold 4f electrons in the core."], "caution": "The crystal's structure or ground state is in some doubt; see the notes after the results.", "values": {"has_imaginary_modes": false, "highest_frequency_cm-1": 198, "optical_frequencies_at_gamma_cm-1": [162, 162, 162, 182, 182, 182], "highest_longitudinal_frequency_at_gamma_cm-1": 197, "frequencies_at_zone_boundary_cm-1": {"X": [85, 87, 87, 148, 148, 182, 182, 182, 183], "L": [97, 97, 136, 136, 136, 160, 181, 181, 181]}, "dispersion_cm-1": {"(ζ, 0, 0)": {"ζ = 0": [0, 0, 0, 162, 162, 163, 182, 182, 197], "ζ = 1/4*": [32, 32, 62, 156, 161, 161, 183, 183, 197], "ζ = 1/2": [59, 59, 109, 140, 158, 158, 182, 182, 197], "ζ = 3/4*": [79, 79, 98, 152, 152, 161, 182, 182, 193], "ζ = 1": [85, 87, 87, 148, 148, 182, 182, 182, 183]}, "(ζ, ζ, 0)": {"ζ = 0": [0, 0, 0, 162, 162, 163, 182, 182, 197], "ζ = 1/4*": [45, 54, 80, 154, 154, 162, 182, 183, 197], "ζ = 1/2": [76, 96, 125, 136, 146, 163, 176, 180, 192], "ζ = 3/4*": [84, 98, 103, 140, 157, 170, 178, 181, 186], "ζ = 1": [85, 87, 87, 148, 148, 182, 182, 182, 183]}, "(ζ, ζ, ζ)": {"ζ = 0": [0, 0, 0, 162, 162, 163, 182, 182, 197], "ζ = 1/8*": [32, 32, 50, 160, 160, 161, 182, 182, 197], "ζ = 1/4": [61, 61, 94, 153, 153, 156, 182, 182, 196], "ζ = 3/8*": [85, 85, 126, 143, 143, 154, 181, 181, 189], "ζ = 1/2": [97, 97, 136, 136, 136, 160, 181, 181, 181]}}, "density_of_states": {"bin_width_cm-1": 10, "percent_of_modes": [0, 0, 0, 0, 1, 1, 2, 3, 9, 8, 3, 5, 2, 4, 9, 13, 7, 8, 21, 5]}, "mean_frequency_cm-1": 142, "mean_frequency_by_element_cm-1": {"Tm": 117, "Ni": 167, "Sb": 142}, "debye_temperature_of_the_mean_frequency_K": 273, "widest_gap_cm-1": 0, "zero_point_energy_meV_per_atom": 26.4, "vibrational_free_energy_meV_per_atom": {"50 K": 26, "100 K": 22, "200 K": 1, "298 K": -31, "600 K": -174, "1000 K": -423}, "vibrational_entropy_J_per_K_mol_atoms": {"50 K": 3.5, "100 K": 12.5, "200 K": 26.8, "298 K": 36.2, "600 K": 53.2, "1000 K": 65.9}, "isochoric_heat_capacity_J_per_K_mol_atoms": {"50 K": 8.1, "100 K": 17.6, "200 K": 22.7, "298 K": 23.9, "600 K": 24.7, "1000 K": 24.8}, "isochoric_specific_heat_at_298_K_J_per_g_K": 0.205, "mean_on_site_force_constant_N_per_m": {"Tm": 152, "Ni": 100, "Sb": 154}, "rms_displacement_along_one_axis_at_298_K_Å": {"Tm": 0.069, "Ni": 0.078, "Sb": 0.067}, "rms_displacement_along_one_axis_at_0_K_Å": {"Tm": 0.031, "Ni": 0.043, "Sb": 0.033}}, "structure": {"cell": {"a": 6.247}, "sites": [["Tm", "4a", 0, 0, 0], ["Ni", "4c", 0.25, 0.25, 0.25], ["Sb", "4b", 0.5, 0.5, 0.5]], "relaxed_in": "r²SCAN", "starting_structure": "a measured one from the Crystallography Open Database"}, "ground_state": {"method": "r²SCAN", "program": "our DFT code", "energy_above_hull_meV_per_atom": 0, "magnetic_order_without_4f_moments": "none"}, "notes_on_the_results": {"notes": ["The zone's boundary is listed only where a wave doubles the cell. The softest mode there has 67% of its kinetic energy on Tm and 33% on Sb, and moves the atoms mostly along the wavevector. Tm moves furthest.", "The spectrum has no gap wider than 6 cm⁻¹.", "The remaining notes are on the crystal's structure and ground state.", "Without spin–orbit coupling, a narrow gap in r²SCAN of a compound of Sb, Te, Hg or Tl can be too wide as well as too narrow."]}, "run_times": {"this_property": ["Our DFT code, r²SCAN single point, 3 runs (3 atoms, 1,024 k-points): 9 to 32 s each on 4 vCPUs (AMD EPYC), summing to 72 s.", "Our DFT code, r²SCAN single point, 21 runs: from 19 s (6 atoms, 512 k-points) to 53 s (12 atoms, 256 k-points) on 16 vCPUs (AMD EPYC), summing to 13 min.", "Our DFT code, r²SCAN DFPT permittivity and Born charges with their ground state (3 atoms, 7×7×7 k-mesh, 10×10×10 non-uniform k-mesh for the field's response in a reduced basis): 64 s on 4 vCPUs (AMD EPYC).", "phonopy, phonon spectrum and thermal properties from given force constants (3 atoms): 1 s on 4 vCPUs (Intel Xeon).", "phonopy, phonon density of states from given force constants (3 atoms): 1 s on 4 vCPUs (Intel Xeon).", "phonopy, phonon dispersion from given force constants (3 atoms): 1 s on 4 vCPUs (Intel Xeon).", "Together these used 3.7 vCPU-hours."]}}